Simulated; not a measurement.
{"formula": "Ag2Zn", "space_group": "P-62m", "property": "electric field gradients and quadrupole couplings", "method": {"name": "r²SCAN", "program": "dft", "known_error": "In our tests on 74 crystals, 83 quadrupole couplings of various elements lay typically 10% from the measured ones, and within 25% four times in five, though small ones can be far off."}, "notes": ["The gradients are for atoms at rest. Vzz is the tensor's principal value of largest size. A coupling is the size of eQVzz/h, for the isotope's tabulated quadrupole moment Q (Stone, IAEA, INDC(NDS)-0833, 2021). A site's number counts its element's sites in the structure's order."], "caution": "Some of these results are doubtful; see the notes after them.", "structure": {"cell": {"a": 7.497, "c": 2.985}, "sites": [["Ag", "3f", 0.371, 0, 0], ["Ag", "3g", 0.7048, 0, 0.5], ["Zn", "1a", 0, 0, 0], ["Zn", "2d", "1/3", "2/3", 0.5]], "relaxed_in": "r²SCAN", "starting_structure": "a calculated one from the Alexandria database"}, "values": {"sites": {"Ag1": {"Vzz_1e21_V_per_m2": -2.91, "asymmetry": 0.92}, "Ag2": {"Vzz_1e21_V_per_m2": -1.77, "asymmetry": 0.84}, "Zn1": {"Vzz_1e21_V_per_m2": 1.98, "asymmetry": 0.0, "Vzz_axis": "along c (towards a neighbouring Zn)", "isotope": "67Zn", "quadrupole_coupling_size_MHz": 5.84, "highest_NQR_line_MHz": 1.75}, "Zn2": {"Vzz_1e21_V_per_m2": 3.18, "asymmetry": 0.0, "Vzz_axis": "along c", "isotope": "67Zn", "quadrupole_coupling_size_MHz": 9.38, "highest_NQR_line_MHz": 2.81}}}, "ground_state": {"method": "r²SCAN", "program": "dft", "energy_above_hull_meV_per_atom": 0, "magnetic_order": "none"}, "notes_on_the_results": {"notes": ["At Ag1 and Ag2, a coarser mesh of k-points may change the gradient by up to a quarter, or by 0.04 × 10²¹ V/m² where it is small.", "Where the asymmetry is near 1, Vzz's sign and axis say little.", "The remaining notes are on the crystal's structure and ground state.", "Only estimates put some other structures of this formula higher, so one may still be lower. They rest partly on a stored DFT result in the DFT code's r²SCAN, and partly on structures that a learned potential relaxed, and DFT didn't."]}, "run_times": {"this_property": ["r²SCAN single point with electric field gradients (9 atoms, 3,267 k-points): 23 s on 16 vCPUs (AMD EPYC).", "r²SCAN single point with electric field gradients (9 atoms, 1,701 k-points): 44 s on 4 vCPUs (AMD EPYC).", "Together these used 9.1 vCPU-minutes."]}}